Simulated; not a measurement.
{"formula": "La2Ru3Ge5", "space_group": "Ibam", "property": "Seebeck coefficient against doping and temperature", "of": {"carriers": "electrons"}, "method": {"name": "Boltzmann equation at a constant relaxation time, on HSE06's bands with spin–orbit coupling, as our own script fitted them to its levels and r²SCAN's", "program": "The DFT code and BoltzTraP2 26.3.1", "known_error": "In our tests on five undoped semimetals at 300 K, it had the wrong sign in two, and missed the measured coefficients by 8 to 79 μV/K, while it gave another, Fe₂VAl, a false gap of about 1 eV. In later tests with the DFT code on ScAs and WSi₂, whose bands overlap by over 1 eV, it had the right signs, and missed their small coefficients by up to 7 μV/K. Our only test on a doped crystal whose bands overlap by over 0.1 eV in r²SCAN was Cu₃SbSe₄, which is really a semiconductor, and there it missed measured coefficients by up to 370 μV/K."}, "notes": ["BoltzTraP2 interpolated the bands from 718 k-points that symmetry leaves distinct, and misses further points near the edges by about 8 meV.", "Each mass is that of one parabolic band with as many electrons and the same conductivity or Seebeck coefficient. Those are of the electrons alone, and count the undoped crystal's own among them.", "The values without an axis are for grains of all orientations side by side.", "While one sign of carrier conducts, the coefficient depends on how the relaxation time changes with energy, and not on its length. The second set of values has scattering in proportion to the density of states, which in doped crystals missed measurements by more, nearly always falling short, and sometimes had the wrong sign. Among undoped semimetals it had the measured sign in CoSi, NbP, NbAs, TaAs and ScAs, but on r²SCAN's bands not in Fe₂VAl.", "Doping only moves the Fermi level in the static crystal's bands, which is crude at 10²¹ per cm³. Phonon drag and polarons are left out, and whether the crystal can be so doped or so heated isn't calculated."], "caution": "Some of these results are doubtful; see the notes after them.", "structure": {"cell": {"a": 10.03, "b": 12.557, "c": 5.929}, "sites": [["La", "8j", 0.2308, 0.3643, 0], ["Ru", "4a", 0, 0, 0.25], ["Ru", "8j", 0.0946, 0.6451, 0], ["Ge", "4b", 0.5, 0, 0.25], ["Ge", "8g", 0, 0.2117, 0.25], ["Ge", "8j", 0.1669, 0.0925, 0]], "relaxed_in": "r²SCAN", "starting_structure": "a calculated one from the Materials Project"}, "values": {"net_doping_per_cm3": [1e+18, 1e+19, 1e+20, 1e+21], "seebeck_coefficient_microvolt_per_K": {"300 K": [21, 20, 0, -21], "600 K": [9, 8, -1, -30], "900 K": [4, 4, 0, -22]}, "seebeck_coefficient_with_scattering_by_density_of_states_microvolt_per_K": {"300 K": [0, 0, 3, -3], "600 K": [-6, -6, -4, 11], "900 K": [-8, -8, -6, 15]}, "seebeck_coefficient_by_axis_microvolt_per_K": {"a": {"300 K": [42, 39, -4, -13], "600 K": [13, 12, -1, -24], "900 K": [11, 10, 6, -15]}, "b": {"300 K": [-1, -3, -15, -11], "600 K": [3, 2, -5, -26], "900 K": [8, 7, 3, -30]}, "c": {"300 K": [18, 17, 5, -28], "600 K": [8, 8, 0, -34], "900 K": [0, 0, -3, -23]}}, "conductivity_over_relaxation_time_1e18_per_ohm_m_s": {"300 K": [42, 41, 40, 76], "600 K": [52, 52, 52, 69], "900 K": [60, 60, 60, 66]}, "conductivity_over_relaxation_time_by_axis_1e18_per_ohm_m_s": {"a": {"300 K": [31, 30, 28, 75], "600 K": [45, 45, 45, 63], "900 K": [54, 54, 54, 59]}, "b": {"300 K": [16, 17, 17, 27], "600 K": [20, 20, 20, 26], "900 K": [23, 23, 23, 26]}, "c": {"300 K": [78, 77, 75, 120], "600 K": [92, 92, 91, 120], "900 K": [100, 100, 100, 110]}}, "undoped_seebeck_coefficient_microvolt_per_K": {"300 K": 22, "600 K": 9, "900 K": 4}, "undoped_seebeck_coefficient_with_scattering_by_density_of_states_microvolt_per_K": {"300 K": 0, "600 K": -6, "900 K": -8}, "undoped_seebeck_coefficient_by_axis_microvolt_per_K": {"a": {"300 K": 43, "600 K": 13, "900 K": 11}, "b": {"300 K": -1, "600 K": 3, "900 K": 8}, "c": {"300 K": 18, "600 K": 9, "900 K": 0}}, "undoped_conductivity_over_relaxation_time_1e18_per_ohm_m_s": {"300 K": 42, "600 K": 52, "900 K": 60}, "undoped_conductivity_over_relaxation_time_by_axis_1e18_per_ohm_m_s": {"a": {"300 K": 31, "600 K": 45, "900 K": 54}, "b": {"300 K": 16, "600 K": 20, "900 K": 23}, "c": {"300 K": 78, "600 K": 92, "900 K": 100}}, "undoped_carriers_of_each_sign_per_cm3": {"300 K": 1.6e+20, "600 K": 2.7e+20, "900 K": 4.5e+20}, "fermi_level_above_the_conduction_band_bottom_eV": {"300 K": [0.21, 0.21, 0.23, 0.37], "600 K": [0.22, 0.22, 0.23, 0.36], "900 K": [0.22, 0.23, 0.24, 0.34]}, "conductivity_mass_in_electron_masses": {"300 K": [0.33, 0.33, 0.33, 0.4], "600 K": [0.36, 0.36, 0.37, 0.48], "900 K": [0.47, 0.47, 0.48, 0.61]}, "seebeck_mass_in_electron_masses": {"300 K": [1.0, 1.1, 1.3, 1.0], "600 K": [1.2, 1.2, 1.2, 1.0], "900 K": [1.1, 1.1, 1.1, 0.98]}, "highest_power_factor_over_relaxation_time_1e10_W_per_m_K2_s": {"300 K": 9.1, "600 K": 7.0, "900 K": 3.1}, "doping_at_that_power_factor_per_cm3": {"300 K": 5e+20, "600 K": 8e+20, "900 K": 1e+21}, "seebeck_coefficient_at_that_power_factor_microvolt_per_K": {"300 K": -40, "600 K": -33, "900 K": -22}, "overlap_of_these_bands_eV": 0.46}, "ground_state": {"method": "r²SCAN", "program": "dft", "energy_above_hull_meV_per_atom": 14, "magnetic_order": "none"}, "notes_on_the_results": {"notes": ["The bands are r²SCAN's, corrected by a fit to HSE06's own levels at 60 k-points. Near the edges the fit misses a point that is left out of it by about 19 meV, on average.", "The bands have an overlap of 0.46 eV, against an overlap of 0.37 eV in r²SCAN with spin–orbit coupling. A narrow gap or an overlap can change much with the method, and these results with it. HSE06 was made self-consistent on a thin k-mesh, which can widen a narrow gap by about 0.05 eV. HSE06 places f bands only roughly, so these results would be unreliable if the narrow f bands of La lay near a band edge, which this calculation doesn't tell.", "Within 0.3 eV of their bottom, the conduction bands have minima at a point near k = (0, 0, 0.36) (2 valleys) and at a point near k = (0.72, 0.03, 0.36) (4 valleys, 0.22 eV higher). Here k is in the reciprocal axes of the conventional cell. Near the valence band's top the fit misses one of HSE06's own levels by 34 meV. Valleys with a barrier of under 15 meV between them count as one.", "If the real crystal has a gap, even HSE06 may leave it too narrow or closed, since the structure was relaxed without one, which can move the bonds that set it.", "The undoped crystal's own electrons and holes change the coefficient by 10 μV/K or more up to 10²⁰ per cm³ at 300 K, up to 10²¹ at 600 K and up to 10²¹ at 900 K, and the second set's often at heavier doping and lower temperature too. Those values, of which some even have their sign reversed, hang on the overlap, and on giving electrons and holes the same relaxation time.", "The undoped values hang on the overlap, and the coefficient above all on the assumption that electrons and holes have the same relaxation time. At 600 and 900 K the two sets disagree even in its sign, so the bands alone don't settle it.", "The highest power factor is sought among the dopings of 10¹⁷ to 10²¹ per cm³ that give the coefficient the carriers' own sign, and leave the Fermi level within 0.5 eV of the overlap. At 900 K it is still rising at one of those limits. At 300, 600 and 900 K its coefficient is under 100 μV/K in size, so the carriers' own conduction of heat would leave a poor thermoelectric.", "The remaining notes are on the crystal's structure and ground state.", "Learned potentials relaxed some other structures of this formula and put them higher, and DFT didn't calculate them, so one may still be lower."]}, "run_times": {"this_property": ["r²SCAN+SOC single point with band energies, 19 runs (20 atoms, 144 k-points): from 47 s (bands at 16 k-points) to 3.9 min (bands at 52 k-points) on 16 vCPUs, summing to 38 min.", "Gaussian-process model of a hybrid's correction to the bands, 5 runs: 4 to 5 s each on 4 vCPUs (AMD EPYC), summing to 21 s.", "HSE06+SOC single point with band energies, 9 runs (20 atoms, 12 k-points, bands at 6 k-points, light settings): 2.7 to 5.3 min each on 32 vCPUs (Intel Xeon), summing to 35 min.", "BoltzTraP2, band interpolation and Boltzmann transport (20 atoms, 16 bands, 718 irreducible k-points): 29 s on 4 vCPUs (AMD EPYC).", "BoltzTraP2, band interpolation and search for valleys (20 atoms, 16 bands, 718 irreducible k-points): 19 s on 4 vCPUs (AMD EPYC).", "Together these used 29 vCPU-hours."]}}